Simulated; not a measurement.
{"formula": "Al2O3", "space_group": "Pbcn", "property": "point defect", "of": {"defect": "Mg on Al's site"}, "method": {"name": "HSE06 supercell at one k-point, with the atoms held where r²SCAN left them after a search in PBEsol, and corrected for its size", "program": "VASP 6.6.1, with our DFT code for the band gap and the permittivities, and pydefect 0.10.1 for the correction", "known_error": "Only two deep acceptors' levels were checked, which were 0.06 and 0.13 eV deeper than measured; it binds localised holes less deeply than our study in r²SCAN, by up to 2 eV in the widest gaps."}, "notes": ["Charges from +3 to −1 were calculated, in a supercell of 80 atoms whose images lie 9.6 Å apart. There, at one mean-value k-point, away from Γ, VASP relaxed 14 defect structures with PBEsol, and then, with r²SCAN, the best at each charge that the defect held. A relaxation stops, often at its first step in the second functional, once it is predicted to gain under 4 meV more in the first or 8 meV in the second, and that gain is counted. One that runs out of steps may have up to 50 meV left. The size correction (after Kumagai and Oba) uses a static permittivity of 9.9 to 13.8 by axis.", "This Mg has no valence electron left to give once the defect's charge is −1, so at +1 the further holes are on the host's atoms. Only the nearest neighbours are listed, so longer bonds may be left out.", "The remaining notes are on the crystal's structure and ground state.", "The gap in r²SCAN is typically 20 to 30% too narrow, by our tests."], "caution": "Some of these results are doubtful; see the notes after them.", "structure": {"cell": {"a": 7.018, "b": 4.798, "c": 4.939}, "sites": [["Al", "8d", 0.1093, 0.2479, 0.031], ["O", "4c", 0, 0.9501, 0.25], ["O", "8d", 0.1541, 0.393, 0.3981]], "relaxed_in": "r²SCAN", "starting_structure": "a calculated one from the Materials Project"}, "values": {"host_band_gap_eV": 7.49, "stable_charges": [1, 0, -1], "further_charges_may_be_stable": true, "transition_levels": [{"charges": "+1/0", "above_valence_band_eV": 0.58, "below_conduction_band_eV": 6.91}, {"charges": "0/-1", "above_valence_band_eV": 0.94, "below_conduction_band_eV": 6.55}]}, "measured": ["Measured on Al2O3 (phase not stated): defect level above the valence band 0.7 eV (for Mg, acceptor, Al site, hole emission energy, thermal annealing kinetics).", "Measured on Al2O3 (sapphire, R-3c): defect level above the valence band 0.7 eV (single crystal, for Mg, 220 to 300 K, acceptor, thermal energy to free trapped hole, compensated crystals after UV excitation, thermal recombination kinetics).", "Measured on Al2O3 (phase not stated): defect level above the valence band 0.7 eV (for Mg, acceptor on Al site, hole release energy)."], "ground_state": {"method": "r²SCAN", "program": "our DFT code", "energy_above_hull_meV_per_atom": 101, "magnetic_order": "none"}, "notes_on_the_results": {"notes": ["VASP then ran HSE06 on three of the defect's structures and on the perfect cell, with the atoms held. Those are the states that were stable in r²SCAN or might become so, and the hybrid hasn't tested any other charge. The valence-band top is the perfect cell's highest level, moved by r²SCAN's step from its k-point to the true top, and the gap of 7.5 eV is HSE06's by our DFT code.", "As the Fermi level rises through the gap, the defect's charge goes from +1 to 0, then −1. (+1/0) lies 0.58 eV above the valence-band top and 6.91 eV below the conduction-band bottom. (0/−1) lies 0.94 eV above the valence-band top and 6.55 eV below the conduction-band bottom.", "Counting from the valence-band top, the study from r²SCAN's energies, in the same gap, has (0/−1) at 1.70 eV. That study's energy at a charge of 0 isn't plain r²SCAN's, whose self-interaction tends to spread a carrier. The trapped hole's energy is taken from its orbital, as calculated in the same structure without that carrier.", "At a charge of −1, it has 6 O at 1.95 to 2.14 Å, where Al had 6 O at 1.85 to 2.01 Å. At a charge of 0, with one unpaired electron and 85% of the atoms' spin on two O, it has 5 O at 1.94 to 2.05 Å, where Al had 6 O at 1.85 to 2.01 Å (of which 1 O is now 2.41 Å away). At a charge of +1, it has 6 O at 1.92 to 2.05 Å, where Al had 6 O at 1.85 to 2.01 Å, and lies 0.3 Å off the site, and two O have formed a bond of 1.55 Å.", "At a charge of +1, HSE06 leaves a force of 1.1 eV/Å, net of any in the perfect cell, on an atom, so that state might gain up to some tenths of an eV by relaxing. With self-interaction taken out, the study in r²SCAN traps a hole 1.70 eV from the valence-band top, at a charge of 0. Methods can differ by half an eV or more on such a carrier, even on one structure.", "No starting structure put a second hole into the first one's distortion, so a state with two may lie lower than any here, which would deepen its level or add one.", "In the study in r²SCAN, the last hole at a charge of +1 is bound hardly more deeply, if at all, than one that traps itself in the perfect crystal, which gains 1.03 eV with its self-interaction avoided. So it may belong or pass to the host, and that charge may not be stable. HSE06 often makes so wide a gap too narrow, by a few tenths of an eV or, in the widest, by over 2 eV, so levels may lie further from one edge or both than is given, and one just inside the true gap may be missed.", "The remaining notes are on the crystal's structure and ground state.", "The crystal lies 101 meV per atom above another structure of this formula, a measured one (COD 2300448) in space group R-3c."]}, "run_times": {"this_property": ["Our DFT code, r²SCAN single point (20 atoms, 72 k-points): 9 s on 4 vCPUs (Intel Xeon Platinum 8375C).", "Our DFT code, HSE06 single point (20 atoms, 32 k-points): 9 s on 16 vCPUs (AMD EPYC).", "Our DFT code, r²SCAN single point with band energies (20 atoms, 96 k-points, bands at 4 k-points): 6 s on 16 vCPUs (AMD EPYC).", "Our DFT code, r²SCAN DFPT Γ-point phonons, permittivity and Born charges with their ground state (20 atoms, 72 k-points, further k-points of its own for the field's response): 20 s on 16 vCPUs (AMD EPYC).", "pydefect, finite-size charge corrections, 26 runs: 2 to 4 s each on 4 vCPUs (AMD EPYC), summing to 68 s.", "Its runs, timed or not, include those on the perfect crystal, and the semilocal search for the defect's structures."]}}